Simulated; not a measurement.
{"fragment": "Si2H6", "formula": "Si2H6", "face": "Mo₅Si₃(110)", "about": "Part of a network of reactions for the thermal atomic layer deposition of Mo5Si3 on itself. The slab was cut from the crystal at rev-vdW-DF2's lattice (a = 9.661, c = 4.905 Å), and is 6.8 Å thick, with its lowest 39% of atoms held and Si outermost. In rev-vdW-DF2 it had the lowest surface energy of 18 endings of 3 low-index faces that aren't polar, each in its smallest cell, at chemical potentials midway between those of the film's equilibria with its two neighbouring solids. In rev-vdW-DF2's tests of this slab with Cl, CO and an adatom, a finer k-mesh than the energies' moved an energy of adsorption by up to 0.01 eV (0.7%), a wider cell (where the site was the same) by 0.010 eV (0.5%), and more held layers by 0.11 eV (5.8%), where the percentages are of those energies' mean size.", "method": "Plane-wave PAW DFT. rev-vdW-DF2 made the structures and vibrations, from starts that learned potentials proposed, and r²SCAN+rVV10, optB88-vdW and RPBE are single points on those structures. optB88-vdW is close kin to rev-vdW-DF2, so their agreement shows little, and RPBE has no dispersion, so it binds large fragments too weakly. A star marks what is adsorbed. Each fragment is alone in its cell on a clean face, where a film that grows is crowded and rough. Energies are electronic, with no zero-point energy unless they say so. The slab is Mo30Si24, with its lowest 21 atoms held, in a cell of 1.01 nm² by 25 Å, with a dipole correction. Its k-mesh is 2×2 shifted for structures and 3×3 for energies, which are extrapolated from a Gaussian smearing of 0.2 eV. Each energy had a search for lower electronic states. rev-vdW-DF2's also tested for a magnet, and the other methods have spin only where it found one. Free molecules and solids were relaxed in rev-vdW-DF2 too, in cells and meshes of their own, and each method has one cutoff for them and the slab. Atoms count as bonded within 1.22 times the sum of their covalent radii plus 0.1 Å, and hollows of different stacking aren't told apart. Wavenumbers are with the slab held still, so by the reduced mass the stretch of a bond to one of its atoms is too low, by up to about half where that atom is much the lighter.", "search": "The learned potential PET-MAD relaxed 40 starts, which were made by bringing the free molecule down onto the face, and as that could put its centre on the slab, 24 more that were docked. It then tried 16 changes to the lowest. Another learned potential relaxed 96 more starts. DFT relaxed 4 of the proposed structures.", "known_errors": ["Against 9 binding energies of H, O and small molecules on Ru, Rh and Ir, derived from measurements, the mean absolute error was 0.33 eV (29% of the mean size) in rev-vdW-DF2, 0.49 (43%) in r²SCAN+rVV10, 0.33 (29%) in optB88-vdW and 0.29 (25%) in RPBE. In rev-vdW-DF2, all of them were too strong. RPBE's error is mostly that of NH₃ and two alkanes, which it binds too weakly or not at all. In rev-vdW-DF2, 7 differences between them of over 0.2 eV (0.61 on average) were 25% off, and 100% had the right sign. So rev-vdW-DF2 missed our pass mark (0.2 eV and 25%, with differences under 50% off and 85% right in sign). Trends between faces are barely tested. No measured case had a halogen, a precursor or a large ligand, or was on Mo or a compound.", "A random 75 early fragments were searched again, about three times as hard and from another seed. In rev-vdW-DF2 that found a state over 0.1 eV lower (3% of a mean formation energy) in 6 of them, by at most 0.8 eV. The larger ones among them had had about 50 to 65 starts on PET-MAD, where later ones have 112."], "first_starts_that_became_something_else_on_PET-MAD": {"SiH3SiH2* + H*": 34}, "run_times": ["a search for a fragment's poses with the learned potential PET-MAD (62 atoms): 416 s on 16 vCPUs (Intel Xeon).", "relaxations with a learned potential, and not DFT (62 atoms): 17 s on one shared H100.", "rev-vdW-DF2 relaxation of a slab, 5 runs (54 to 62 atoms): 20 to 138 s each on 16 vCPUs (AMD EPYC, Intel Xeon).", "rev-vdW-DF2 single point on a slab, with a search for lower electronic states, 2 runs (54 atoms): 17 to 108 s each on 16 vCPUs (AMD EPYC, Intel Xeon).", "r²SCAN+rVV10 single point on a slab, with a search for lower electronic states (54 atoms): 51 s on 16 vCPUs (AMD EPYC).", "optB88-vdW single point on a slab, with a search for lower electronic states (54 atoms): 41 s on 16 vCPUs (Intel Xeon).", "RPBE single point on a slab, with a search for lower electronic states (54 atoms): 41 s on 16 vCPUs (Intel Xeon)."]}